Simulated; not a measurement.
{"formula": "Zr12AuIn3", "space_group": "P4/mmm", "property": "relaxed structure and formation energy", "method": {"name": "r²SCAN", "program": "dft", "known_error": "On alloys and other crystals with few anions or none in our tests, it missed measured formation enthalpies by 0.05 eV per atom and volumes by 1.5% on average. Its competing phases and elements may have used any of our builds. Put on one zero, their energies agreed within 0.13 meV per atom in nine of ten, but about one magnetic run in fifty ended in another state."}, "notes": ["A learned potential took the relaxation's first steps, and DFT finished it. No distortion of lower symmetry was looked for, except any that an order of spins or orbitals brings, so the crystal may be unstable against one.", "The values with spin–orbit coupling rest on a further run, with no atom moved. All the others leave it out.", "The hull is built from a list of measured and predicted phases of these elements, in the same method. Most of those were relaxed by a learned potential and then loosely by DFT, which in a few left the potential's cell as it was.", "In our tests the cohesive energies of 22 transition metals missed by 0.4 eV per atom on average, and a compound carries its elements' errors in proportion.", "The states at the Fermi level are averaged over about 0.1 eV.", "A label such as Zr1 counts that element's sites, in the structure's order.", "The formation energy is relative to ω-Zr (lower in r²SCAN than its usual form), fcc Au and tetragonal In.", "Our list of phases has no other structure of this formula, so none was compared."], "structure": {"cell": {"a": 4.438, "c": 17.796}, "sites": [["Zr", "1a", 0, 0, 0], ["Zr", "1b", 0, 0, 0.5], ["Zr", "2g", 0, 0, 0.2464], ["Zr", "4i", 0, 0.5, 0.1213], ["Zr", "4i", 0, 0.5, 0.3741], ["Au", "1c", 0.5, 0.5, 0], ["In", "1d", 0.5, 0.5, 0.5], ["In", "2h", 0.5, 0.5, 0.2466]], "relaxed_in": "r²SCAN", "before_relaxation": {"source": "a calculated one from the Alexandria database", "space_group": "P4/mmm", "cell": {"a": 4.45, "c": 17.817}, "sites": [["Zr", "1a", 0, 0, 0], ["Zr", "1b", 0, 0, 0.5], ["Zr", "2g", 0, 0, 0.247], ["Zr", "4i", 0, 0.5, 0.1218], ["Zr", "4i", 0, 0.5, 0.3742], ["Au", "1c", 0.5, 0.5, 0], ["In", "1d", 0.5, 0.5, 0.5], ["In", "2h", 0.5, 0.5, 0.2471]]}}, "values": {"formation_energy_eV_per_atom": -0.289, "energy_above_hull_meV_per_atom": 28, "cohesive_energy_eV_per_atom": 5.22, "band_gap_eV": 0.0, "states_at_fermi_level_per_eV_per_atom": 0.9, "unenhanced_sommerfeld_coefficient_mJ_per_K2_per_mol_of_atoms": 2.12, "density_g_per_cm3": 7.75, "volume_Å3_per_atom": 21.91, "magnetic_order": "none", "formation_energy_with_spin_orbit_eV_per_atom": -0.297, "band_gap_with_spin_orbit_eV": 0.0, "states_at_fermi_level_with_spin_orbit_per_eV_per_atom": 0.91, "dimensions_of_bonding": 3, "is_polar": false, "nearest_neighbours_Å": {"Zr–Au": 3.1, "Zr–Zr": 3.1, "Zr–In": 3.14}, "neighbours": {"Zr1": "8 Zr at 3.10 Å and 4 Au at 3.14 Å [cuboctahedron]", "Zr2, Zr3 and Zr5": "4 In at 3.14 to 3.17 Å and 8 Zr at 3.14 to 3.18 Å [cuboctahedron]", "Zr4": "8 Zr (2 at 3.10 and 6 at 3.14 Å), 2 Au at 3.10 Å and 2 In at 3.15 Å [cuboctahedron]", "Au": "12 Zr (8 at 3.10 and 4 at 3.14 Å) [cuboctahedron]", "In1 and In2": "12 Zr at 3.14 to 3.17 Å [cuboctahedron]"}, "lowest_mixture_of_other_formulas": [{"formula": "Zr3In", "space_group": "Pm-3m", "share_of_atoms": 0.75, "formation_energy_eV_per_atom": -0.298, "structure_is_from": "the Materials Project"}, {"formula": "Zr3Au", "space_group": "Pm-3n", "share_of_atoms": 0.25, "formation_energy_eV_per_atom": -0.375, "structure_is_from": "the Materials Project"}], "energy_above_that_mixture_meV_per_atom": 28}, "notes_on_the_results": {"notes": ["The relaxed crystal is itself among the listed phases, one from Alexandria.", "No lower state came from starting with parallel or opposed spins."]}, "run_times": {"relaxation_and_ground_state": ["The learned potential PET-MAD, first guess at the structure, which DFT may not use (16 atoms): 13 s on 4 vCPUs (AMD EPYC).", "r²SCAN single point, 17 runs (16 atoms): from 16 s (98 k-points, light settings) to 51 s (98 k-points, spin-polarised, light settings) on 4 vCPUs (AMD EPYC), summing to 9.1 min.", "r²SCAN single point, 4 runs: from 14 s (16 atoms, 98 k-points, spin-polarised, light settings) to 27 s (32 atoms, 64 k-points, spin-polarised, light settings) on 16 vCPUs (AMD EPYC), summing to 83 s.", "r²SCAN relaxation (16 atoms, 144 k-points, 4 steps): 15 s on 16 vCPUs (AMD EPYC).", "r²SCAN single point with band energies (16 atoms, 243 k-points, bands at 77 k-points): 18 s on 16 vCPUs (AMD EPYC).", "r²SCAN single point with density of states (16 atoms, 50 k-points, 400-point k-mesh for the density of states): 10 s on 16 vCPUs (AMD EPYC).", "r²SCAN+SOC single point with density of states (16 atoms, 50 k-points, 400-point k-mesh for the density of states): 36 s on 16 vCPUs (AMD EPYC).", "Together these used 80 vCPU-minutes."]}}